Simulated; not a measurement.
{"formula": "Ir2P", "space_group": "Fm-3m", "property": "phonon-limited electrical resistivity", "method": {"name": "Harmonic phonons and their coupling to the electrons by linear response in PBEsol, with spin–orbit coupling, and then the Boltzmann equation, whose result our own script scales to the converged plasma energy", "program": "dft", "known_error": "In our tests on 16 heavy metals it gave 0.6 to 1.3 times the measured resistivities, and typically 0.85 times."}, "notes": ["The mesh of phonons stands for a supercell 12 Å wide. The electrons' smearing of 0.4 eV, with which the phonons were calculated, can hide a weak charge-density wave. For the sums over the Fermi surface, the phonons and their coupling were interpolated onto a much denser mesh.", "The wire is a square one along an edge of the cubic cell, whose walls scatter every electron diffusely. Wires in other directions may differ: in our two tests on cubic metals, they gave up to 7% more in NiAl, and about twice as much in ReO₃.", "In our tests on 19 superconductors, which were without spin–orbit coupling, λ in PBEsol missed the value inferred from experiment by a factor of 1.4 on average.", "It's in PBEsol since we don't run r²SCAN's linear response with spin–orbit coupling."], "caution": "Some of these results are doubtful; see the notes after them.", "structure": {"cell": {"a": 5.548}, "sites": [["Ir", "8c", 0.25, 0.25, 0.25], ["P", "4a", 0, 0, 0]], "relaxed_in": "r²SCAN", "starting_structure": "a measured one from the Crystallography Open Database"}, "values": {"resistivity_300K_microohm_cm": 6.1, "resistivity_rise_300K_percent_per_K": 0.37, "resistivity_77K_microohm_cm": 0.95, "resistivity_of_8nm_wire_along_best_of_three_axes_300K_microohm_cm": 17, "current_weighted_mean_free_path_300K_nm": 16, "drude_lifetime_300K_fs": 15, "electronic_thermal_conductivity_by_wiedemann_franz_300K_W_per_m_K": 120, "plasma_energy_eV": 7.2, "root_mean_square_fermi_speed_1e6_m_per_s": 0.86, "states_of_both_spins_at_fermi_level_per_eV_per_atom": 0.38, "electron_phonon_coupling_lambda": 0.29, "transport_electron_phonon_coupling": 0.3, "phonon_energy_below_which_half_of_the_transport_coupling_lies_meV": 16, "phonon_energy_below_which_half_of_the_resistivity_at_77K_lies_meV": 14}, "ground_state": {"method": "r²SCAN", "program": "dft", "energy_above_hull_meV_per_atom": 0, "magnetic_order": "none"}, "notes_on_the_results": {"notes": ["A separate calculation in r²SCAN, without spin–orbit coupling, gave 3.9 μΩ cm at 300 K, so either value may be well off.", "The values aren't for the structure given, but for the one to which it relaxes again in PBEsol without spin–orbit coupling, where its volume is 0.8% smaller.", "In μΩ cm, the resistivity is 1207 times the transport coupling, λ_tr, over the square of the plasma energy in eV, times 0.94 for how fully 300 K excites the phonons, and times 0.94 for the rest: the current favours the states that scatter least, and the bands change within kT of the Fermi level. The rise with temperature and the value at 77 K are by Ziman's formula, which at 77 K lay 10 to 80% above the full Boltzmann equation in our tests.", "The mean free path isn't scaled to the converged plasma energy, and its convergence with the mesh for the Fermi surface wasn't checked. With an eighth of the points on the mesh for the Fermi surface, the resistivity comes out within 1%, and the wire's differs by under 1%. The full mesh's density of states is within 3% of the converged one. The phonons' own mesh wasn't refined. The phonons were calculated directly at none of the wavevectors that would double the primitive cell, so an instability there could be missed."]}, "run_times": {"this_property": ["PBEsol single point (3 atoms, 6×6×6 k-mesh): 2 s on 4 vCPUs (Intel Xeon).", "PBEsol relaxation, 2 runs (3 atoms): 4 s (1,024 k-points, 5 steps) and 6 s (17×17×17 k-mesh, 4 steps) on 4 vCPUs (Intel Xeon).", "PBEsol+SOC DFPT electron–phonon coupling with its ground state, Boltzmann resistivity and Eliashberg equations (3 atoms, 9×9×9 k-mesh, 3×3×3 q-mesh, 26×26×26 fine k- and q-mesh): 18 min on 16 vCPUs (Intel Xeon).", "Together these used 4.9 vCPU-hours."]}}